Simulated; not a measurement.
{"material": "amorphous Si₀.₆Al₀.₄O₁.₈ on Si", "family": "amorphous insulators on silicon, germanium and other cubic channels", "design": {"channel": "Si", "host": "Si", "guest": "Al", "share": 0.4, "nitrogen": 0}, "what": "one periodic stack of amorphous Si₀.₆Al₀.₄O₁.₈ and Si(001), with two interfaces", "formula": "Al18O97Si115", "method": "A stack is periodic, with two abrupt interfaces on Si(001), and has no native oxide, interlayer, hydrogen or fixed charge. The insulator has just enough extra anions to take the electrons of the faces' cut bonds. The insulator was melted and quenched between the faces by the learned potential PET-MAD, with every mass set to 25 u, under restraints that keep the channel whole, its back bonds free of anions, the anions apart and the film unpolarised. Then r²SCAN relaxed it for up to about eight steps at one k-point, with the channel's inner planes held, and lined up the two sides by the potentials at their atoms. The insulator's edges are medians over 6 cells of the glass alone, which PET-MAD quenched and r²SCAN relaxed. They are from PBE0 with 1/ε∞ of exact exchange, in one snapshot of PET-MAD's zero-point and 300 K vibrations. The channel's edges are HSE06's at r²SCAN's lattice, with the valence edge raised as spin–orbit coupling raises r²SCAN's. The code is our DFT code, but for the channel's lattice and spin–orbit shift and the glass's ε∞, which are VASP's.", "check_against_measurements": {"summary": "This method failed its check, against internal photoemission from one group on 12 channels and photoemission from seven groups on silicon. Between channels, a change in the insulator's conduction edge over the channel's valence edge was 0.68 eV off (root mean square), where 0.5 was allowed and predicting no change gives 0.70. A change of insulator was 0.69 eV off for electrons, against 0.64, and 0.87 for holes, against 0.92. Without silica, both were about twice as far off as predicting no change. Against internal photoemission, the conduction edges of insulators other than silica lay 0.5 eV too low on silicon, on average, and 0.5 eV too high on germanium. Barriers for holes were 0.7 eV too high on average, and Al₂O₃'s and HfO₂'s on silicon 0.9 to 2.3 eV too high. Nine of the alloy channels weren't compared, SiGe among them. The channel's gap, which the barrier for electrons subtracts, is unchecked, as are the density, the permittivity and the bonds.", "properties": {}}, "caveats": ["The potential feels no long-range field, and it sets where the ions near the interface end up, and so the interface's dipole. Melting eight pairs again in r²SCAN moved their mean barriers by up to 0.7 eV, and the standard errors leave that out.", "A stack has a gap if r²SCAN gives it over 0.3 eV at its one k-point. The others are averaged in, and the mean is unsound if they are the majority.", "By our own rule, a cell is partly crystallised if its cations' strongest Bragg peak is over half a perfect crystal's. Glassy ones have 0.15 to 0.4 of it, and some lie between.", "The hybrid's gaps of these glasses can miss those of real films by about 2 eV either way. Silica's is 9.9 eV against a measured 8.9 (Afanas'ev and Stesmans, 2000)."], "against_photoemission": "This very pair wasn't compared. In the check's Si₀.₆Hf₀.₄O₂ on Si, the insulator's conduction edge over the channel's valence edge is 0.28 eV above one group's measured value, and the barrier for holes is 1.22 eV above one group's measured value. In the check's SiO₂ on Si, the insulator's conduction edge over the channel's valence edge is 0.11 eV below the median of 3 series of measurements (whose values span 0.2 eV), and the barrier for holes is 1.13 eV above the median of 5 series of measurements (whose values span 0.5 eV). This design may miss by another amount.", "this_stack": {"electron_barrier_ev": 2.222, "hole_barrier_ev": 5.367, "r2scan_gap_at_one_k_point_ev": 1.109}, "mean_of_all_stacks": {"electron_barrier_ev": 2.548, "hole_barrier_ev": 5.043, "percent_with_a_gap": 90.0}, "partly_crystallised": false, "strongest_bragg_peak_of_the_cations": 0.194, "mean_atom_of_the_channel_faces": {"bonds_to_insulator_anions": 2.0, "bonds_to_insulator_cations": 0.0, "bonds_along_the_face": 0.0, "share_with_under_four_bonds": 0.0}, "largest_force_left_ev_angstrom": 0.087, "quench_ps": 13.8, "structure_from_learned_potential": {"lattice_angstrom": [[10.88, 0.0, 0.0], [0.0, 10.88, 0.0], [0.0, 0.0, 32.502]], "sites_fractional": [["Si", 0.0247, 0.0225, 0.4172], ["Si", 0.2122, 0.2457, 0.4178], ["Si", 0.9896, 0.5321, 0.4168], ["Si", 0.2148, 0.7166, 0.4181], ["Si", 0.5053, 0.0387, 0.4237], ["Si", 0.7297, 0.2264, 0.4192], ["Si", 0.5293, 0.5231, 0.4215], ["Si", 0.7262, 0.7416, 0.4157], ["Si", 0.1035, 0.3824, 0.3766], ["Si", 0.3679, 0.1402, 0.3791], ["Si", 0.1279, 0.8749, 0.377], ["Si", 0.3714, 0.6172, 0.3801], ["Si", 0.627, 0.3756, 0.3784], ["Si", 0.8712, 0.12, 0.377], ["Si", 0.6073, 0.8844, 0.38], ["Si", 0.8666, 0.6407, 0.3722], ["Si", 0.9929, 0.2477, 0.3345], ["Si", 0.2544, 0.0024, 0.3361], ["Si", 0.0025, 0.7566, 0.3334], ["Si", 0.2467, 0.496, 0.3361], ["Si", 0.4997, 0.2543, 0.3358], ["Si", 0.7446, 0.9955, 0.3359], ["Si", 0.4929, 0.7491, 0.337], ["Si", 0.7496, 0.4991, 0.3346], ["Si", 0.125, 0.125, 0.2929], ["Si", 0.375, 0.375, 0.2929], ["Si", 0.125, 0.625, 0.2929], ["Si", 0.375, 0.875, 0.2929], ["Si", 0.625, 0.125, 0.2929], ["Si", 0.875, 0.375, 0.2929], ["Si", 0.625, 0.625, 0.2929], ["Si", 0.875, 0.875, 0.2929], ["Si", 0.0, 0.0, 0.2511], ["Si", 0.25, 0.25, 0.2511], ["Si", 0.0, 0.5, 0.2511], ["Si", 0.25, 0.75, 0.2511], ["Si", 0.5, 0.0, 0.2511], ["Si", 0.75, 0.25, 0.2511], ["Si", 0.5, 0.5, 0.2511], ["Si", 0.75, 0.75, 0.2511], ["Si", 0.125, 0.375, 0.2092], ["Si", 0.375, 0.125, 0.2092], ["Si", 0.125, 0.875, 0.2092], ["Si", 0.375, 0.625, 0.2092], ["Si", 0.625, 0.375, 0.2092], ["Si", 0.875, 0.125, 0.2092], ["Si", 0.625, 0.875, 0.2092], ["Si", 0.875, 0.625, 0.2092], ["Si", 0.0, 0.25, 0.1674], ["Si", 0.25, 0.0, 0.1674], ["Si", 0.0, 0.75, 0.1674], ["Si", 0.25, 0.5, 0.1674], ["Si", 0.5, 0.25, 0.1674], ["Si", 0.75, 0.0, 0.1674], ["Si", 0.5, 0.75, 0.1674], ["Si", 0.75, 0.5, 0.1674], ["Si", 0.125, 0.125, 0.1255], ["Si", 0.375, 0.375, 0.1255], ["Si", 0.125, 0.625, 0.1255], ["Si", 0.375, 0.875, 0.1255], ["Si", 0.625, 0.125, 0.1255], ["Si", 0.875, 0.375, 0.1255], ["Si", 0.625, 0.625, 0.1255], ["Si", 0.875, 0.875, 0.1255], ["Si", 0.0015, 0.9982, 0.0812], ["Si", 0.2528, 0.2453, 0.0819], ["Si", 0.0084, 0.4929, 0.0832], ["Si", 0.2462, 0.7542, 0.0851], ["Si", 0.4952, 0.0032, 0.0832], ["Si", 0.7525, 0.2486, 0.0854], ["Si", 0.5035, 0.495, 0.0857], ["Si", 0.7574, 0.7511, 0.0828], ["Si", 0.1325, 0.3679, 0.039], ["Si", 0.3719, 0.1214, 0.0364], ["Si", 0.1267, 0.868, 0.0384], ["Si", 0.3779, 0.6272, 0.0493], ["Si", 0.6323, 0.3727, 0.0439], ["Si", 0.8779, 0.1352, 0.0421], ["Si", 0.6226, 0.879, 0.0437], ["Si", 0.8951, 0.6255, 0.0419], ["Si", 0.0001, 0.2528, 0.9949], ["Si", 0.2677, 0.968, 0.9949], ["Si", 0.0468, 0.7053, 0.9949], ["Si", 0.2633, 0.5087, 0.0054], ["Si", 0.5271, 0.2344, 0.002], ["Si", 0.7317, 0.0224, 0.0059], ["Si", 0.521, 0.7228, 0.0071], ["Si", 0.7395, 0.5277, 0.0071], ["O", 0.9554, 0.2591, 0.8657], ["Al", 0.2272, 0.5476, 0.6502], ["O", 0.9948, 0.59, 0.8122], ["O", 0.3152, 0.5262, 0.8313], ["Al", 0.8632, 0.8971, 0.4848], ["O", 0.0407, 0.7243, 0.8663], ["Al", 0.7111, 0.4954, 0.9116], ["O", 0.0502, 0.5406, 0.5963], ["O", 0.4728, 0.3403, 0.6565], ["Si", 0.994, 0.151, 0.7077], ["O", 0.9783, 0.9791, 0.9152], ["Si", 0.1861, 0.3425, 0.7249], ["O", 0.2169, 0.1202, 0.6084], ["O", 0.7181, 0.4513, 0.5241], ["O", 0.9761, 0.0942, 0.5769], ["O", 0.3309, 0.3187, 0.5846], ["Al", 0.1611, 0.3516, 0.5036], ["O", 0.9618, 0.0563, 0.7461], ["O", 0.1273, 0.6598, 0.664], ["Si", 0.2909, 0.8562, 0.7599], ["O", 0.5137, 0.2926, 0.9529], ["Si", 0.9988, 0.6437, 0.6863], ["O", 0.8944, 0.2551, 0.7017], ["O", 0.231, 0.4745, 0.5319], ["O", 0.2604, 0.9319, 0.5181], ["Al", 0.0651, 0.1405, 0.6218], ["Al", 0.8512, 0.39, 0.4902], ["Si", 0.9582, 0.4483, 0.6183], ["O", 0.5502, 0.5017, 0.9133], ["Si", 0.7428, 0.3722, 0.5678], ["O", 0.3792, 0.8755, 0.9811], ["O", 0.9047, 0.5011, 0.4559], ["Si", 0.403, 0.8019, 0.9362], ["Si", 0.5446, 0.8578, 0.8005], ["O", 0.1236, 0.7235, 0.5321], ["Al", 0.8259, 0.3967, 0.7031], ["O", 0.8406, 0.5454, 0.8817], ["Si", 0.4907, 0.7644, 0.5497], ["O", 0.4871, 0.7497, 0.5997], ["O", 0.5004, 0.7325, 0.8222], ["O", 0.1771, 0.3263, 0.8428], ["Al", 0.6468, 0.2059, 0.9276], ["O", 0.5644, 0.1069, 0.8985], ["O", 0.3305, 0.3427, 0.7371], ["O", 0.5657, 0.9639, 0.8345], ["O", 0.3655, 0.5674, 0.6797], ["O", 0.4267, 0.9026, 0.7721], ["Si", 0.9124, 0.6386, 0.8535], ["O", 0.0102, 0.3051, 0.6095], ["O", 0.6359, 0.1333, 0.9837], ["Si", 0.2487, 0.4413, 0.8654], ["Si", 0.4091, 0.6842, 0.7085], ["Al", 0.9859, 0.2481, 0.5535], ["O", 0.3594, 0.4615, 0.97], ["O", 0.2625, 0.7662, 0.4623], ["O", 0.7336, 0.9312, 0.8915], ["O", 0.4798, 0.4836, 0.5526], ["O", 0.7052, 0.7628, 0.6311], ["Si", 0.0892, 0.211, 0.8532], ["Al", 0.3802, 0.404, 0.6912], ["O", 0.5534, 0.9515, 0.6398], ["Si", 0.8257, 0.8384, 0.646], ["O", 0.2421, 0.3167, 0.4605], ["Si", 0.8603, 0.9944, 0.5771], ["O", 0.1067, 0.6187, 0.4313], ["O", 0.2829, 0.556, 0.5988], ["O", 0.9861, 0.8721, 0.7951], ["O", 0.1221, 0.1302, 0.4304], ["Al", 0.1557, 0.5959, 0.5617], ["O", 0.1599, 0.5238, 0.8944], ["O", 0.642, 0.1708, 0.6606], ["O", 0.4971, 0.7049, 0.9577], ["O", 0.6302, 0.6246, 0.0158], ["O", 0.4956, 0.9106, 0.5384], ["O", 0.768, 0.5213, 0.9597], ["Si", 0.0567, 0.0083, 0.7802], ["O", 0.7257, 0.3345, 0.9059], ["O", 0.3517, 0.3742, 0.895], ["O", 0.4392, 0.0143, 0.4683], ["O", 0.518, 0.7473, 0.6825], ["O", 0.241, 0.7497, 0.795], ["O", 0.9433, 0.4981, 0.668], ["O", 0.8352, 0.4643, 0.7502], ["Si", 0.0978, 0.059, 0.9309], ["O", 0.2118, 0.9808, 0.948], ["Al", 0.0848, 0.7334, 0.8116], ["O", 0.0016, 0.3638, 0.5129], ["O", 0.0072, 0.6487, 0.7355], ["Si", 0.347, 0.4543, 0.5667], ["O", 0.7935, 0.2735, 0.4605], ["O", 0.8258, 0.2662, 0.5474], ["O", 0.831, 0.9463, 0.5322], ["O", 0.6236, 0.1269, 0.4337], ["O", 0.1288, 0.2067, 0.7203], ["O", 0.7389, 0.0548, 0.5975], ["O", 0.7823, 0.7933, 0.4584], ["Al", 0.82, 0.8352, 0.7954], ["O", 0.9033, 0.7495, 0.6748], ["Si", 0.8317, 0.9902, 0.9234], ["O", 0.3003, 0.7872, 0.7161], ["O", 0.4869, 0.8824, 0.9057], ["Si", 0.5629, 0.8018, 0.6384], ["O", 0.3776, 0.1238, 0.5413], ["O", 0.6987, 0.403, 0.6726], ["O", 0.3546, 0.7154, 0.5351], ["O", 0.5936, 0.6889, 0.5258], ["Si", 0.2433, 0.7854, 0.5109], ["O", 0.9432, 0.3295, 0.9572], ["O", 0.0243, 0.7307, 0.9468], ["Al", 0.9769, 0.5137, 0.7638], ["O", 0.2821, 0.7458, 0.9158], ["O", 0.0665, 0.1346, 0.9728], ["O", 0.1019, 0.4238, 0.7535], ["O", 0.6337, 0.3239, 0.5965], ["O", 0.2091, 0.4017, 0.6757], ["O", 0.7738, 0.96, 0.6701], ["O", 0.155, 0.2268, 0.5402], ["Si", 0.6743, 0.0392, 0.6425], ["Si", 0.6133, 0.312, 0.6466], ["Al", 0.8786, 0.2819, 0.9107], ["Si", 0.2743, 0.1887, 0.5696], ["O", 0.9059, 0.882, 0.6065], ["O", 0.6775, 0.8583, 0.7758], ["O", 0.8048, 0.1376, 0.9253], ["O", 0.5057, 0.4818, 0.4683], ["Si", 0.4424, 0.4183, 0.9308], ["O", 0.816, 0.7334, 0.8342], ["O", 0.6318, 0.632, 0.4282], ["O", 0.4355, 0.6218, 0.7521], ["O", 0.1466, 0.1397, 0.8931], ["O", 0.8262, 0.4602, 0.5971], ["O", 0.0783, 0.1049, 0.8168], ["O", 0.1867, 0.9606, 0.7623], ["O", 0.9814, 0.9659, 0.461], ["O", 0.161, 0.6058, 0.9879], ["Al", 0.1374, 0.6752, 0.9114], ["Si", 0.5858, 0.9701, 0.8832], ["Al", 0.3855, 0.6371, 0.8031], ["O", 0.0141, 0.0762, 0.6658], ["Si", 0.3957, 0.9975, 0.5156], ["Al", 0.5749, 0.5345, 0.5132], ["O", 0.7953, 0.9415, 0.969]]}, "structure_after_r2scan": {"lattice_angstrom": [[10.88, 0.0, 0.0], [0.0, 10.88, 0.0], [0.0, 0.0, 32.502]], "sites_fractional": [["Si", 0.0238, 0.0208, 0.4156], ["Si", 0.2144, 0.2414, 0.4158], ["Si", 0.9926, 0.5297, 0.4159], ["Si", 0.2173, 0.7144, 0.4163], ["Si", 0.5087, 0.0349, 0.4218], ["Si", 0.7318, 0.2226, 0.4174], ["Si", 0.5314, 0.5196, 0.4206], ["Si", 0.7252, 0.7407, 0.4139], ["Si", 0.1052, 0.3803, 0.3761], ["Si", 0.3699, 0.1372, 0.3784], ["Si", 0.1285, 0.8732, 0.3766], ["Si", 0.3729, 0.6141, 0.3796], ["Si", 0.6282, 0.3735, 0.378], ["Si", 0.8719, 0.1182, 0.3756], ["Si", 0.6075, 0.883, 0.3786], ["Si", 0.8673, 0.6382, 0.3722], ["Si", 0.9935, 0.2473, 0.3339], ["Si", 0.254, 0.0013, 0.3355], ["Si", 0.0021, 0.7552, 0.3331], ["Si", 0.2465, 0.4954, 0.3355], ["Si", 0.5003, 0.2533, 0.3351], ["Si", 0.7443, 0.9947, 0.3349], ["Si", 0.4929, 0.7473, 0.3362], ["Si", 0.7495, 0.4983, 0.3342], ["Si", 0.125, 0.125, 0.2929], ["Si", 0.375, 0.375, 0.2929], ["Si", 0.125, 0.625, 0.2929], ["Si", 0.375, 0.875, 0.2929], ["Si", 0.625, 0.125, 0.2929], ["Si", 0.875, 0.375, 0.2929], ["Si", 0.625, 0.625, 0.2929], ["Si", 0.875, 0.875, 0.2929], ["Si", 0.0, 0.0, 0.2511], ["Si", 0.25, 0.25, 0.2511], ["Si", 0.0, 0.5, 0.2511], ["Si", 0.25, 0.75, 0.2511], ["Si", 0.5, 0.0, 0.2511], ["Si", 0.75, 0.25, 0.2511], ["Si", 0.5, 0.5, 0.2511], ["Si", 0.75, 0.75, 0.2511], ["Si", 0.125, 0.375, 0.2092], ["Si", 0.375, 0.125, 0.2092], ["Si", 0.125, 0.875, 0.2092], ["Si", 0.375, 0.625, 0.2092], ["Si", 0.625, 0.375, 0.2092], ["Si", 0.875, 0.125, 0.2092], ["Si", 0.625, 0.875, 0.2092], ["Si", 0.875, 0.625, 0.2092], ["Si", 0.0, 0.25, 0.1674], ["Si", 0.25, 0.0, 0.1674], ["Si", 0.0, 0.75, 0.1674], ["Si", 0.25, 0.5, 0.1674], ["Si", 0.5, 0.25, 0.1674], ["Si", 0.75, 0.0, 0.1674], ["Si", 0.5, 0.75, 0.1674], ["Si", 0.75, 0.5, 0.1674], ["Si", 0.125, 0.125, 0.1255], ["Si", 0.375, 0.375, 0.1255], ["Si", 0.125, 0.625, 0.1255], ["Si", 0.375, 0.875, 0.1255], ["Si", 0.625, 0.125, 0.1255], ["Si", 0.875, 0.375, 0.1255], ["Si", 0.625, 0.625, 0.1255], ["Si", 0.875, 0.875, 0.1255], ["Si", 0.0019, 0.9978, 0.0815], ["Si", 0.2519, 0.2465, 0.0818], ["Si", 0.0083, 0.4934, 0.0832], ["Si", 0.2471, 0.753, 0.0852], ["Si", 0.4953, 0.0029, 0.0832], ["Si", 0.7525, 0.2485, 0.0853], ["Si", 0.5034, 0.4953, 0.0852], ["Si", 0.7574, 0.7508, 0.0827], ["Si", 0.1322, 0.3698, 0.0384], ["Si", 0.3707, 0.1215, 0.0362], ["Si", 0.1266, 0.867, 0.0384], ["Si", 0.3772, 0.6275, 0.0483], ["Si", 0.6339, 0.3739, 0.043], ["Si", 0.8784, 0.1341, 0.042], ["Si", 0.6216, 0.8782, 0.0436], ["Si", 0.8953, 0.6251, 0.0415], ["Si", 0.9986, 0.2537, 0.9952], ["Si", 0.2681, 0.9666, 0.9955], ["Si", 0.0452, 0.7071, 0.995], ["Si", 0.2615, 0.5114, 0.004], ["Si", 0.5278, 0.2335, 0.0026], ["Si", 0.732, 0.0216, 0.0064], ["Si", 0.5225, 0.7217, 0.0066], ["Si", 0.7417, 0.5279, 0.0054], ["O", 0.9599, 0.2572, 0.8681], ["Al", 0.2392, 0.5369, 0.6498], ["O", 0.9947, 0.5973, 0.8096], ["O", 0.3154, 0.5242, 0.8321], ["Al", 0.8614, 0.8955, 0.4832], ["O", 0.0467, 0.7141, 0.868], ["Al", 0.7112, 0.4945, 0.9105], ["O", 0.0467, 0.5241, 0.5896], ["O", 0.4802, 0.3345, 0.6576], ["Si", 0.0044, 0.1423, 0.7072], ["O", 0.9771, 0.9801, 0.9142], ["Si", 0.1933, 0.3338, 0.7263], ["O", 0.2245, 0.1007, 0.6067], ["O", 0.7251, 0.4307, 0.5237], ["O", 0.9846, 0.0761, 0.5768], ["O", 0.3354, 0.3012, 0.584], ["Al", 0.165, 0.3351, 0.5024], ["O", 0.9712, 0.0481, 0.7454], ["O", 0.1328, 0.6489, 0.6559], ["Si", 0.2961, 0.8515, 0.7611], ["O", 0.5141, 0.2924, 0.9533], ["Si", 0.0099, 0.6299, 0.6817], ["O", 0.9058, 0.2475, 0.7013], ["O", 0.2368, 0.4571, 0.5309], ["O", 0.2727, 0.9175, 0.5186], ["Al", 0.0742, 0.125, 0.6208], ["Al", 0.858, 0.382, 0.4882], ["Si", 0.9656, 0.4312, 0.6152], ["O", 0.55, 0.5007, 0.9122], ["Si", 0.7475, 0.3489, 0.567], ["O", 0.3807, 0.8771, 0.9806], ["O", 0.9129, 0.4969, 0.4563], ["Si", 0.4034, 0.802, 0.9362], ["Si", 0.5506, 0.8544, 0.8013], ["O", 0.1367, 0.7096, 0.531], ["Al", 0.8372, 0.3893, 0.7013], ["O", 0.8431, 0.5357, 0.8792], ["Si", 0.5009, 0.7503, 0.5487], ["O", 0.4882, 0.7403, 0.599], ["O", 0.5079, 0.728, 0.8227], ["O", 0.1797, 0.324, 0.843], ["Al", 0.6468, 0.2051, 0.928], ["O", 0.5643, 0.1089, 0.8977], ["O", 0.3376, 0.3357, 0.7385], ["O", 0.5653, 0.9633, 0.8344], ["O", 0.3718, 0.5609, 0.6808], ["O", 0.4344, 0.8945, 0.7712], ["Si", 0.9167, 0.6352, 0.854], ["O", 0.021, 0.2889, 0.6076], ["O", 0.636, 0.1322, 0.9835], ["Si", 0.2508, 0.4378, 0.8665], ["Si", 0.4104, 0.6798, 0.7097], ["Al", 0.9911, 0.2285, 0.5518], ["O", 0.3578, 0.463, 0.9687], ["O", 0.2687, 0.7607, 0.4606], ["O", 0.7325, 0.9328, 0.8913], ["O", 0.4848, 0.4646, 0.5517], ["O", 0.7047, 0.7483, 0.6317], ["Si", 0.0922, 0.2091, 0.8542], ["Al", 0.3883, 0.3969, 0.693], ["O", 0.5581, 0.9418, 0.6381], ["Si", 0.8272, 0.8223, 0.6456], ["O", 0.2473, 0.3086, 0.4591], ["Si", 0.8654, 0.9807, 0.5769], ["O", 0.1078, 0.6189, 0.4298], ["O", 0.2872, 0.5376, 0.5978], ["O", 0.9934, 0.8713, 0.7977], ["O", 0.1221, 0.1279, 0.4285], ["Al", 0.162, 0.5805, 0.56], ["O", 0.1616, 0.5179, 0.8958], ["O", 0.6452, 0.1579, 0.6611], ["O", 0.4997, 0.706, 0.957], ["O", 0.6312, 0.6232, 0.0143], ["O", 0.5088, 0.8954, 0.5359], ["O", 0.7694, 0.5302, 0.9576], ["Si", 0.0633, 0.0059, 0.7812], ["O", 0.7252, 0.3338, 0.9064], ["O", 0.3549, 0.3695, 0.8948], ["O", 0.4456, 0.0044, 0.4668], ["O", 0.5155, 0.7442, 0.6824], ["O", 0.2468, 0.7479, 0.7969], ["O", 0.9548, 0.4844, 0.6645], ["O", 0.8461, 0.4661, 0.7464], ["Si", 0.0977, 0.0575, 0.9305], ["O", 0.2082, 0.9779, 0.949], ["Al", 0.0933, 0.7326, 0.8153], ["O", 0.0047, 0.3435, 0.5113], ["O", 0.0325, 0.6333, 0.73], ["Si", 0.3517, 0.4359, 0.5656], ["O", 0.7985, 0.2674, 0.4587], ["O", 0.8305, 0.2412, 0.5483], ["O", 0.8347, 0.9367, 0.5318], ["O", 0.6259, 0.1235, 0.4324], ["O", 0.1398, 0.1972, 0.7196], ["O", 0.747, 0.0445, 0.5983], ["O", 0.7804, 0.7932, 0.4567], ["Al", 0.8255, 0.8388, 0.8], ["O", 0.9073, 0.7312, 0.6728], ["Si", 0.831, 0.9903, 0.9236], ["O", 0.2996, 0.7807, 0.7172], ["O", 0.4846, 0.8834, 0.9049], ["Si", 0.5634, 0.7923, 0.6379], ["O", 0.3886, 0.1095, 0.5405], ["O", 0.7084, 0.3889, 0.6714], ["O", 0.3686, 0.6994, 0.5316], ["O", 0.6073, 0.6701, 0.5285], ["Si", 0.2549, 0.772, 0.5096], ["O", 0.9369, 0.3336, 0.959], ["O", 0.0188, 0.7336, 0.947], ["Al", 0.9872, 0.5121, 0.7621], ["O", 0.2825, 0.7443, 0.9161], ["O", 0.0654, 0.1411, 0.9701], ["O", 0.1059, 0.4096, 0.7556], ["O", 0.6364, 0.3058, 0.5963], ["O", 0.2175, 0.3951, 0.6771], ["O", 0.7774, 0.9446, 0.67], ["O", 0.1621, 0.2087, 0.5385], ["Si", 0.6799, 0.0271, 0.6427], ["Si", 0.6191, 0.2995, 0.6466], ["Al", 0.878, 0.2828, 0.9121], ["Si", 0.2815, 0.1706, 0.5682], ["O", 0.9063, 0.8657, 0.6059], ["O", 0.6855, 0.8558, 0.7778], ["O", 0.8046, 0.1378, 0.9256], ["O", 0.514, 0.4752, 0.4676], ["Si", 0.4438, 0.417, 0.9309], ["O", 0.8214, 0.737, 0.8384], ["O", 0.6308, 0.6313, 0.4263], ["O", 0.4372, 0.618, 0.7533], ["O", 0.1527, 0.1318, 0.892], ["O", 0.8301, 0.4361, 0.5968], ["O", 0.0782, 0.1075, 0.8164], ["O", 0.1949, 0.9587, 0.7644], ["O", 0.9764, 0.9688, 0.4595], ["O", 0.1616, 0.6078, 0.9827], ["Al", 0.1398, 0.6668, 0.9164], ["Si", 0.5848, 0.9714, 0.8833], ["Al", 0.3909, 0.6336, 0.8049], ["O", 0.0226, 0.0661, 0.6655], ["Si", 0.407, 0.9837, 0.5143], ["Al", 0.5829, 0.5181, 0.5136], ["O", 0.7946, 0.9413, 0.969]]}, "definitions": "The barrier for holes is the channel's valence edge less the insulator's, and that for electrons is the insulator's conduction edge less the channel's. By our own rule, the glass's valence edge passes over one filled level for every 20 anions, which in oxides usually puts it 0.2 to 0.7 eV under the highest, and with nitrogen can put it further. Its conduction edge passes over up to as many empty levels that are spread over fewer than ten atoms.", "run_times": ["r²SCAN and HSE06 on the channel's crystal in our DFT code (8 atoms): 26 s on 16 vCPUs (Intel Xeon).", "melt, quench and vibrations of the glass with PET-MAD, 6 runs (112 atoms): 2,626 to 3,510 s each on 4 vCPUs (AMD EPYC).", "r²SCAN relaxation of the glass in our DFT code, 6 runs (112 atoms): 91 to 248 s each on 16 vCPUs (AMD EPYC, Intel Xeon).", "levels of the glass in our DFT code, once with HSE06 and twice with dielectric-dependent PBE0, 6 runs (112 atoms): 170 to 353 s each on 16 vCPUs (AMD EPYC, Intel Xeon).", "melt and quench of the insulator on the channel with PET-MAD, 10 runs (230 atoms): 615 to 1,638 s each on 16 vCPUs (AMD EPYC, Intel Xeon).", "r²SCAN relaxation of the stack in our DFT code, 10 runs (230 atoms): 95 to 227 s each on 16 vCPUs (AMD EPYC, Intel Xeon)."]}